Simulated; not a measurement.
{"stack_from_the_bottom_up": "N-terminated rock-salt TaN(111) | MoSi2(110)", "subject": "The electrical resistance and the adhesion of a clean, sharp join of two conductors, as at the floor of a via in a chip's wiring.", "series": ["Sharp joins of MoSi2 and rock-salt TaN (what changes is their faces or their orientation, and with those the strains of the match)", "Sharp joins with N-terminated rock-salt TaN(111) (what changes is the other conductor, and with it the match of the lattices)", "Sharp joins with MoSi2(110) (what changes is the other conductor, and with it the match of the lattices)"], "method": {"structure": "Plane-wave PAW r²SCAN in our DFT code, at 0 K, with a smooth cutoff centred on 510 eV and no spin–orbit coupling. The slab has 101 atoms and 56 Å², with vacuum beyond it and a dipole correction. Its crystals share one plane lattice, at which each bulk was relaxed along the normal. Each lead's outer planes keep that bulk's spacing, and the upper ones move as one block. The rest was relaxed with 16 k-points in the plane and 0.2 eV of Gaussian smearing, without spin.", "search": "The search had two stages. In the first, the learned potentials PET-MAD-XS and PET-MAD tried 360 relaxations and short anneals. Those varied each crystal's translation and twin, and the number of each lead's atoms at its face (by whole formula units), which come from or go to its bulk. They kept only unmixed forms whose crystals stayed near their sites beneath their outermost atoms, of which r²SCAN relaxed 6. But this face of TaN can rebuild, so in the second stage it relaxed 7 starts that were made by a fixed rule. Under a perfect face of the conductor, one Ta atom of the outer plane, or about a third, two thirds or all of them, were lifted 1.9 Å, through the N plane. In another start that N plane was slipped sideways. One more Ta was lifted in the first stage's lowest form, and in the second's for as long as that gained. A slip that ended low was tried with the first stage's other counts of atoms too. On the relaxations' k-points the second stage's lowest ended 0.44 J/m² (28% of the work that is given) under the first's, and the lowest on finer k-points is given. Each of those starts had one translation and twin, so a lower form may well exist, and no barrier to rebuilding was calculated. The quoted tests of the search, the relaxed depth and the occupations don't cover a rebuilt form such as this one. The faces' cuts, their orientation and the repeat were chosen, and no deeper mixing or reaction was tried.", "resistance": "Landauer transmission at zero bias between two semi-infinite perfect crystals, from plane-wave PAW DFT in our DFT code, in r²SCAN, PBEsol, LAK (the meta-GGA of Lebeda, Aschebrock and Kümmel) and PBEsol+SOC (with spin–orbit coupling), all on one structure. The junction's potential comes from a slab of 202 atoms, with about 15 Å or more of each crystal, k-points that span 38 Å or more, a Gaussian smearing of 0.1 eV and no search for lower electronic states. Each crystal's potential comes from a bulk run of its own. The plane waves fade out smoothly around 510 eV in r²SCAN, 480 eV in PBEsol, 570 eV in LAK and 480 eV in PBEsol+SOC. The conductance per area, G, is averaged over the electrons' energies at 300 K, with the atoms at rest, and is summed over 1,091 inequivalent k-points in r²SCAN, which the program refined. With G₁ and G₂ the perfect crystals' ballistic conductances, the specific resistance is 1/G − (1/G₁ + 1/G₂)/2, a formula that takes the arriving electrons' directions to be randomised. 1 fΩ m² is 10⁻¹⁵ Ω m².", "adhesion": "The work of adhesion parts two materials. A bare lead is left with a perfect, pure face, for which any atoms come from or go to its bulk. The lower TaN was also relaxed bare from its form in the stack, which ended 1.30 J/m² (82.3% of the work) over that face. Each half keeps the stack's plane lattice, and was shaken and relaxed by r²SCAN, with no search for reconstructions. The energies are single points with 28 k-points and 0.15 eV of smearing, extrapolated to none, each with a search for lower electronic states, which tries other magnetic orders in r²SCAN only. PBEsol and RPBE use r²SCAN's structures, scaled evenly to their own mean volume of the two leads."}, "checks_and_errors": {"resistance": "This method missed its lab check. On sharp joins of 27 pairs of elemental metals, the main method differed from the resistances measured in cold, mostly sputtered multilayers by a factor of 1.8 on average, with 16 too high, and several off by over threefold. A magnet counted by a quarter of the sum of its two spins' resistances. Without the 4 pairs that mix most in those samples the mean factor was 1.6. Where two pairs' measurements differ by over 75%, it ordered them rightly 83% of the time. Through a layer of h-BN it was many orders of magnitude under the one measurement, whose transferred sheet may not have been in clean contact. We found no usable measurement for a conducting liner, a residue or a compound's join. As a second code, SIESTA with TBtrans repeated 88 of our smaller junctions in PBEsol, on the same structures and by the same formula. Of those, 53 had a liner or residue, and 81 were drawn at random. It gave no result on 2 more. It hadn't finished 2 more. Our DFT code's whole resistance differed from SIESTA's by a median 1.9%, and by at most 17%.", "adhesion": "Works of adhesion missed our lab check, on 12 similar pairs, nearly all with Cu. Clean cells at 0 K differed from the measurements, most of which were made hot, by 99% of their size on average (10 too high).", "our_tests_of_these_stacks": "In 12 stacks, longer leads with refined k-points moved the resistance by under 4%, but by 9% through graphene. In eight, denser k-points moved the work by under 1%. Relaxing 4 Å more of each lead moved the work by up to 3%, and the resistance by up to 4% in six joins and by 5, 9 and 21% through three crystalline films. In 12 joins drawn at random, a search of twice the effort from another seed found a form over 0.01 J/m² lower once, by 0.02 J/m². Another orientation can change both values far more. ", "limits": "A real join is often rough, mixed or contaminated. A small repeat has no widely spaced misfit dislocations, and fixes the crystals' orientation and strain. Rock-salt TaN is an exception to that test of the relaxed depth. Against most of our conductors the main method rebuilds this face of TaN, which can raise the resistance severalfold or more, while PBEsol often prefers it whole. A real interface needn't reach its lowest form, so the values are only a rough guide to one."}, "layers_in_r²SCAN": {"lower TaN": {"crystal": "rock salt", "surface_cells": 7, "principal_strains_in_the_plane_percent": [-2.3, -2.5], "strain_along_the_normal_percent": 3.8}, "upper MoSi2": {"crystal": "C11b", "surface_cells": 3, "principal_strains_in_the_plane_percent": [2.6, 2.4], "strain_along_the_normal_percent": -0.8, "least_angle_between_its_closest_rows_of_metal_or_Si_atoms_and_those_of_the_crystal_below_deg": 19}, "atoms_added_to_the_lower_and_the_upper_lead's_perfect_face": [0, 0]}, "resistance": {"by_method": {"r²SCAN": {"conductance_per_fOhm_m2": 0.03207, "perfect_crystal's_ballistic_conductance_per_fOhm_m2": {"lower TaN": 1.66, "upper MoSi2": 0.115}, "percent_of_channels_reflected": {"lower TaN": 98.1, "upper MoSi2": 72.1}, "percent_that_must_reflect_for_want_of_a_channel_at_the_same_wavevector_of_this_cell": {"lower TaN": 93.0, "upper MoSi2": 0.0}, "program's_estimate_of_the_k_sum's_error_in_the_conductance_percent": 1.0}, "PBEsol": {"conductance_per_fOhm_m2": 0.03798, "perfect_crystal's_ballistic_conductance_per_fOhm_m2": {"lower TaN": 1.67, "upper MoSi2": 0.123}, "percent_of_channels_reflected": {"lower TaN": 97.7, "upper MoSi2": 69.1}, "percent_that_must_reflect_for_want_of_a_channel_at_the_same_wavevector_of_this_cell": {"lower TaN": 93.0, "upper MoSi2": 0.0}, "program's_estimate_of_the_k_sum's_error_in_the_conductance_percent": 0.9}, "LAK": {"conductance_per_fOhm_m2": 0.02843, "perfect_crystal's_ballistic_conductance_per_fOhm_m2": {"lower TaN": 1.66, "upper MoSi2": 0.106}, "percent_of_channels_reflected": {"lower TaN": 98.3, "upper MoSi2": 73.1}, "percent_that_must_reflect_for_want_of_a_channel_at_the_same_wavevector_of_this_cell": {"lower TaN": 94.0, "upper MoSi2": 0.0}, "program's_estimate_of_the_k_sum's_error_in_the_conductance_percent": 1.0}, "PBEsol+SOC": {"conductance_per_fOhm_m2": 0.03881, "perfect_crystal's_ballistic_conductance_per_fOhm_m2": {"lower TaN": 1.57, "upper MoSi2": 0.122}, "percent_of_channels_reflected": {"lower TaN": 97.5, "upper MoSi2": 68.2}, "percent_that_must_reflect_for_want_of_a_channel_at_the_same_wavevector_of_this_cell": {"lower TaN": 92.0, "upper MoSi2": 0.0}, "program's_estimate_of_the_k_sum's_error_in_the_conductance_percent": 0.9}}, "range_across_methods_as_percent_of_their_mean": 35.1, "what_it_adds_to_a_via_of_10_by_10_nm_in_r²SCAN_ohm": 265, "specific_resistance_if_the_join_scattered_every_electron_at_random_from_r²SCAN's_leads_fOhm_m2": 4.66, "from_a_separate_search_with_only_the_TaN's_outer_two_planes_free": {"form": "It's that search's lowest form with whole leads, whereas the given form is rebuilt, so the two differ in more than their depth.", "atoms_added_to_the_lower_and_the_upper_lead's_perfect_face": [0, 0], "doubts": ["Some of these results are doubtful; see the notes after them."], "notes_on_the_results": {"doubts": ["In r²SCAN, PBEsol, LAK and PBEsol+SOC: a crystal has few channels. "]}}}, "adhesion": {"lower TaN | upper MoSi2": {"work_of_adhesion_J_m2": {"r²SCAN": 1.58, "PBEsol": 1.21, "RPBE": 1.33}, "work_functions_of_the_parted_faces_in_r²SCAN_eV": {"lower half": 5.52, "upper half": 4.17}}}, "other_low_forms": [{"r²SCAN_energy_over_the_given_form_J_m2": 0.501, "PBEsol_single_point_energy_over_the_given_form_J_m2": -0.385, "RPBE_single_point_energy_over_the_given_form_J_m2": 0.713, "doubts": ["Some of these results are doubtful; see the notes after them."], "notes": ["It's the lowest relaxed form whose crystals are whole, and rebuilt ones that aren't listed may lie under it."], "notes_on_the_results": {"doubts": ["In r²SCAN: a crystal has few channels. "]}}], "with_copper_for_comparison": {"N-terminated rock-salt TaN(111) | Cu(111)": {"work_of_adhesion_J_m2": {"r²SCAN": 1.37, "PBEsol": 1.19, "RPBE": 0.79}, "notes": ["It's that search's lowest form with whole leads, whereas the given form is rebuilt, so the two differ in more than their depth.", "Its TaN's face is rebuilt, and its lowest whole form has 2.51 fΩ m² in r²SCAN.", "In r²SCAN a form that is only 0.008 J/m² higher has 1.32 times this resistance, so the value hangs on which of them forms."]}, "Cu(111) | MoSi2(110)": {"work_of_adhesion_J_m2": {"r²SCAN": 2.84, "PBEsol": 3.14, "RPBE": 2.22}}}, "bonds_and_charges_in_r²SCAN": {"lower TaN | upper MoSi2": {"about": "The lower TaN's first layer here also takes in atoms from beneath its outermost ones, and the spacing counts from the mean height of them all.", "their_ranges_of_heights_A": [1.39, 0.39], "pairs_of_the_two_materials": {"N-Si": {"shortest_A": 3.18}, "N-Mo": {"shortest_A": 3.53}, "Ta-Si": {"shortest_A": 2.58, "within_3.07_A": {"per_nm2": 12.5, "mean_A": 2.78}}, "Ta-Mo": {"shortest_A": 2.74, "within_3.48_A": {"per_nm2": 10.8, "mean_A": 2.95}}}, "atoms_at_the_interface": {"lower TaN": {"N": {"atoms": 7, "mean_bader_charge_e": -1.55}, "Ta": {"atoms": 5, "mean_bader_charge_e": 1.91}}, "upper MoSi2": {"Mo": {"atoms": 3, "mean_bader_charge_e": 0.01}, "Si": {"atoms": 6, "mean_bader_charge_e": -0.29}}}}, "the leads' deeper relaxed planes": {"lower TaN": {"Ta": {"atoms": 9, "mean_bader_charge_e": 2.3}, "N": {"atoms": 14, "mean_bader_charge_e": -1.75}}, "upper MoSi2": {"Mo": {"atoms": 6, "mean_bader_charge_e": 0.22}, "Si": {"atoms": 12, "mean_bader_charge_e": -0.11}}}, "net_bader_charge_e_per_nm2": {"lower TaN": 3.2, "upper MoSi2": -3.2}}, "notes": ["At the TaN's face with the upper MoSi2, 5 of the outer plane's 7 Ta atoms in a repeat lie 1.8 to 2.2 Å out from their sites, beyond the outer N plane's mean height. So that face is N-terminated only as it was cut. Beneath that N plane, one level of the TaN is crossed by only 6 Ta–N bonds under 2.6 Å, for the crystal's 21.", "In single points by PBEsol, a form with whole crystals is lower.", "Its work is counted to the lower of two forms of the bare TaN, rebuilt or as cut, and so needn't be that of a quick cleavage. No cut within the TaN was tried, though one through its thinned Ta plane may well be weaker.", "In r²SCAN, PBEsol, LAK and PBEsol+SOC: a crystal has few channels. ", "The TaN's first layer, whose spacing and charges are given, takes in any Ta that lies as far out as some of its N."], "structure": {"about": "The relaxed slab. Its first 21 atoms and its next 18 are perfect crystal, which the lower and the upper lead continue.", "cell_A": [[8.031, 0.0, 0.0], [-4.0247, 6.9497, 0.0], [0.0, 0.0, 34.0]], "atoms_A": [["Ta", 4.583, 3.979, 9.135], ["Ta", 0.0, 0.007, 9.135], ["Ta", -0.578, 2.986, 9.135], ["Ta", -1.156, 5.964, 9.135], ["Ta", 2.291, 1.993, 9.135], ["Ta", 1.714, 4.971, 9.135], ["Ta", 5.161, 1.0, 9.135], ["N", -2.876, 5.634, 7.818], ["N", 0.571, 1.663, 7.818], ["N", -0.007, 4.642, 7.818], ["N", 3.44, 0.67, 7.818], ["N", 2.863, 3.649, 7.818], ["N", 2.285, 6.627, 7.818], ["N", 5.732, 2.656, 7.818], ["Ta", 3.434, 5.305, 6.5], ["Ta", 6.881, 1.333, 6.5], ["Ta", -1.727, 4.312, 6.5], ["Ta", 1.72, 0.341, 6.5], ["Ta", 1.142, 3.319, 6.5], ["Ta", 0.565, 6.298, 6.5], ["Ta", 4.012, 2.326, 6.5], ["Mo", 0.624, 5.627, 25.474], ["Mo", 0.63, 0.994, 25.474], ["Mo", 4.642, 3.31, 25.474], ["Si", 3.295, 0.973, 25.474], ["Si", -0.724, 3.29, 25.474], ["Si", 3.289, 5.606, 25.474], ["Si", 5.995, 1.014, 25.474], ["Si", 1.977, 3.331, 25.474], ["Si", -2.042, 5.647, 25.474], ["Mo", 2.633, 4.469, 27.719], ["Mo", -1.385, 6.784, 27.719], ["Mo", 6.651, 2.152, 27.719], ["Si", 1.28, 6.764, 27.719], ["Si", 1.286, 2.131, 27.719], ["Si", 5.298, 4.448, 27.719], ["Si", 3.981, 6.805, 27.719], ["Si", 3.986, 2.172, 27.719], ["Si", -0.032, 4.489, 27.719], ["N", 0.562, 1.627, 15.589], ["N", -0.05, 4.652, 15.528], ["N", 3.488, 0.646, 15.186], ["N", 2.754, 3.503, 15.376], ["N", 2.153, 6.538, 15.445], ["N", 5.628, 2.712, 15.428], ["N", -2.838, 5.578, 15.689], ["Ta", 6.777, 1.316, 16.181], ["Ta", -1.679, 4.193, 16.573], ["Ta", 1.897, 0.346, 16.248], ["Ta", 1.088, 3.357, 16.559], ["Ta", 0.504, 6.047, 14.319], ["Ta", 3.984, 2.378, 14.313], ["Ta", 3.329, 5.199, 16.175], ["N", -0.609, 2.997, 12.697], ["N", -1.083, 5.975, 12.854], ["N", 2.401, 2.037, 12.823], ["N", 1.644, 5.072, 12.887], ["N", 5.083, 1.001, 12.927], ["N", 4.526, 3.88, 12.856], ["N", 3.983, 6.92, 12.771], ["Ta", 5.736, 2.561, 11.595], ["Ta", -2.844, 5.549, 12.097], ["Ta", 0.629, 1.686, 12.082], ["Ta", 0.013, 4.607, 11.588], ["Ta", 3.48, 0.677, 11.531], ["Ta", 2.705, 3.811, 11.655], ["Ta", 2.212, 6.73, 11.656], ["N", -1.843, 4.404, 10.472], ["N", 1.639, 0.316, 10.456], ["N", 1.091, 3.126, 10.421], ["N", 0.579, 6.276, 10.324], ["N", 3.934, 2.417, 10.398], ["N", 3.537, 5.371, 10.448], ["N", 7.04, 1.34, 10.396], ["Mo", 6.616, 2.184, 18.777], ["Mo", 2.639, 4.49, 18.8], ["Mo", -1.382, 6.765, 18.847], ["Si", 5.217, 4.515, 18.877], ["Si", 1.23, 6.809, 18.739], ["Si", 1.426, 2.06, 18.761], ["Si", -0.013, 4.569, 18.711], ["Si", 3.913, 6.83, 18.491], ["Si", 4.022, 2.165, 18.75], ["Mo", 0.622, 1.003, 20.966], ["Mo", 4.643, 3.317, 21.014], ["Mo", 0.636, 5.61, 21.012], ["Si", -0.711, 3.303, 20.949], ["Si", 3.285, 5.642, 20.964], ["Si", 3.324, 0.982, 20.988], ["Si", 1.973, 3.32, 20.976], ["Si", -2.048, 5.652, 20.998], ["Si", 5.997, 1.002, 20.97], ["Mo", -1.389, 6.789, 23.242], ["Mo", 6.651, 2.152, 23.241], ["Mo", 2.637, 4.468, 23.243], ["Si", 1.283, 2.133, 23.209], ["Si", 5.3, 4.452, 23.227], ["Si", 1.286, 6.771, 23.228], ["Si", 3.98, 2.167, 23.245], ["Si", -0.032, 4.482, 23.221], ["Si", 3.978, 6.805, 23.226]]}, "run_times": ["r²SCAN relaxation of a bulk crystal, in our DFT code (2 atoms): 6 s on 8 vCPUs (AMD EPYC).", "r²SCAN relaxation of a bulk crystal, in our DFT code (3 atoms): 16 s on 16 vCPUs (AMD EPYC).", "r²SCAN relaxation of the bulk crystals on their common plane lattice, in our DFT code (3 atoms): 117 s on 16 vCPUs (AMD EPYC).", "search for the stack's forms with the learned potentials PET-MAD-XS and PET-MAD, 4 runs (101 atoms): 517 to 775 s each on 16 vCPUs (AMD EPYC, Intel Xeon).", "r²SCAN relaxation of the stack, in our DFT code, 14 runs (98 to 101 atoms): 574 to 4,634 s each on 16 vCPUs (AMD EPYC, Intel Xeon).", "r²SCAN single point of a strained bulk crystal, in our DFT code (3 atoms): 59 s on 16 vCPUs (AMD EPYC).", "r²SCAN relaxation of the stack, in our DFT code, 5 runs (101 atoms): 17 to 54 s each on one H100.", "r²SCAN relaxation of the stack, in our DFT code, which ended unfinished (101 atoms): 4,737 s on 16 vCPUs (Intel Xeon).", "r²SCAN single point, in our DFT code, 6 runs (45 to 101 atoms): 394 to 4,999 s each on 16 vCPUs (AMD EPYC, Intel Xeon, Intel Xeon 6975P-C).", "r²SCAN relaxation of one of the parted halves, in our DFT code, 3 runs (45 to 56 atoms): 10 to 24 s each on one H100.", "PBEsol relaxation of a bulk crystal, in our DFT code, 2 runs (2 to 3 atoms): 8 to 18 s each on 16 vCPUs (AMD EPYC, Intel Xeon 6975P-C).", "PBEsol single point, in our DFT code, 4 runs (45 to 101 atoms): 299 to 895 s each on 16 vCPUs (Intel Xeon).", "RPBE relaxation of a bulk crystal, in our DFT code, 2 runs (2 to 3 atoms): 8 to 26 s each on 16 vCPUs (AMD EPYC, Intel Xeon 6975P-C).", "RPBE single point, in our DFT code, 4 runs (45 to 101 atoms): 219 to 1,847 s each on 16 vCPUs (AMD EPYC, Intel Xeon, Intel Xeon 6975P-C, Intel Xeon Platinum 8488C).", "r²SCAN transmission in our DFT code, 5 runs (178 to 202 atoms): 104 to 481 s each on one H100.", "PBEsol transmission in our DFT code, 3 runs (181 to 202 atoms): 85 to 411 s each on one H100.", "LAK transmission in our DFT code, 3 runs (181 to 202 atoms): 112 to 558 s each on one H100.", "PBEsol+SOC transmission in our DFT code, 3 runs (181 to 202 atoms): 449 to 2,947 s each on one H100."]}